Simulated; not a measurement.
{"formula": "KSc2F7", "space_group": "Cmmm", "property": "infrared spectrum", "method": {"name": "r²SCAN, from the harmonic vibrations at Γ and the Born charges", "program": "dft", "known_error": "In our tests of r²SCAN on 200 measured infrared and Raman lines of 41 crystals, half of the frequencies were within 1.6% and nine in ten within 7%, soft ones worst, but no intensity was compared with a measurement."}, "notes": ["By symmetry, the optical modes are 4Ag + 4B1g + B2g + 3B3g, seen in Raman spectra alone; 4B1u + 5B2u + 5B3u, seen in infrared spectra alone; and Au, seen in neither.", "Only a few kinds of bond are examined in naming a mode's motion, so it may also stretch others.", "The lines are at their harmonic, transverse frequencies. Stability away from Γ wasn't calculated. Intensities are areas, averaged over directions and for a mole of the formula as it's written. A relative one has the largest as 100, and is null where symmetry forbids the line. Brackets give the direction of the field that is absorbed. Only the main shares of the kinetic energy are given.", "The remaining notes are on the crystal's structure and ground state.", "The gap of a halide in r²SCAN is typically 25 to 35% too narrow, by our tests."], "caution": "Some of these results are doubtful; see the notes after them.", "values": {"infrared_active_lines": 14, "strongest_line_cm-1": 478, "its_intensity_km_per_mol": 1006, "total_intensity_km_per_mol": 3951, "highest_polar_longitudinal_frequency_cm-1": 651, "lines": [{"frequency_cm-1": 84, "symmetry": "B3u (∥ a)", "relative_intensity": 8, "raman_active": false, "kinetic_energy": "K 82%, F 16%"}, {"frequency_cm-1": 92, "symmetry": "B1u (∥ c)", "relative_intensity": 2, "raman_active": false, "kinetic_energy": "F 63%, K 35%"}, {"frequency_cm-1": 107, "symmetry": "B2g", "relative_intensity": null, "raman_active": true, "kinetic_energy": "F 100%"}, {"frequency_cm-1": 110, "symmetry": "B2u (∥ b)", "relative_intensity": 11, "raman_active": false, "kinetic_energy": "K 70%, F 29%"}, {"frequency_cm-1": 121, "symmetry": "B1u (∥ c)", "relative_intensity": 2, "raman_active": false, "kinetic_energy": "K 50%, F 45%"}, {"frequency_cm-1": 135, "symmetry": "B3g", "relative_intensity": null, "raman_active": true, "kinetic_energy": "F 82%, Sc 18%"}, {"frequency_cm-1": 145, "symmetry": "Ag", "relative_intensity": null, "raman_active": true, "kinetic_energy": "F 96%"}, {"frequency_cm-1": 155, "symmetry": "B3g", "relative_intensity": null, "raman_active": true, "kinetic_energy": "Sc 60%, F 40%"}, {"frequency_cm-1": 159, "symmetry": "B1g", "relative_intensity": null, "raman_active": true, "kinetic_energy": "F 95%"}, {"frequency_cm-1": 163, "symmetry": "B3u (∥ a)", "relative_intensity": 8, "raman_active": false, "kinetic_energy": "F 83%"}, {"frequency_cm-1": 177, "symmetry": "Au", "relative_intensity": null, "raman_active": false, "kinetic_energy": "F 100%"}, {"frequency_cm-1": 191, "symmetry": "B2u (∥ b)", "relative_intensity": 0, "raman_active": false, "kinetic_energy": "F 77%"}, {"frequency_cm-1": 207, "symmetry": "B3u (∥ a)", "relative_intensity": 9, "raman_active": false, "kinetic_energy": "F 94%"}, {"frequency_cm-1": 247, "symmetry": "B1u (∥ c)", "relative_intensity": 35, "raman_active": false, "kinetic_energy": "F 62%, Sc 38%"}, {"frequency_cm-1": 302, "symmetry": "B1g", "relative_intensity": null, "raman_active": true, "kinetic_energy": "F 99%", "motion": "stretches Sc–F"}, {"frequency_cm-1": 324, "symmetry": "B3u (∥ a)", "relative_intensity": 72, "raman_active": false, "kinetic_energy": "F 62%, Sc 37%", "motion": "stretches Sc–F"}, {"frequency_cm-1": 334, "symmetry": "Ag", "relative_intensity": null, "raman_active": true, "kinetic_energy": "Sc 94%"}, {"frequency_cm-1": 364, "symmetry": "B1g", "relative_intensity": null, "raman_active": true, "kinetic_energy": "Sc 61%, F 39%"}, {"frequency_cm-1": 379, "symmetry": "B3u (∥ a)", "relative_intensity": 37, "raman_active": false, "kinetic_energy": "F 94%", "motion": "stretches Sc–F"}, {"frequency_cm-1": 381, "symmetry": "B2u (∥ b)", "relative_intensity": 0, "raman_active": false, "kinetic_energy": "F 93%", "motion": "stretches Sc–F"}, {"frequency_cm-1": 382, "symmetry": "B2u (∥ b)", "relative_intensity": 96, "raman_active": false, "kinetic_energy": "F 52%, Sc 48%", "motion": "stretches Sc–F"}, {"frequency_cm-1": 395, "symmetry": "Ag", "relative_intensity": null, "raman_active": true, "kinetic_energy": "F 97%", "motion": "stretches Sc–F"}, {"frequency_cm-1": 447, "symmetry": "B1g", "relative_intensity": null, "raman_active": true, "kinetic_energy": "F 68%, Sc 32%", "motion": "stretches Sc–F"}, {"frequency_cm-1": 476, "symmetry": "B3g", "relative_intensity": null, "raman_active": true, "kinetic_energy": "F 78%, Sc 22%", "motion": "stretches Sc–F"}, {"frequency_cm-1": 478, "symmetry": "B1u (∥ c)", "relative_intensity": 100, "raman_active": false, "kinetic_energy": "F 79%, Sc 21%", "motion": "stretches Sc–F"}, {"frequency_cm-1": 483, "symmetry": "Ag", "relative_intensity": null, "raman_active": true, "kinetic_energy": "F 100%"}, {"frequency_cm-1": 545, "symmetry": "B2u (∥ b)", "relative_intensity": 11, "raman_active": false, "kinetic_energy": "F 98%", "motion": "stretches Sc–F"}]}, "structure": {"cell": {"a": 6.525, "b": 10.59, "c": 4.043}, "sites": [["K", "2a", 0, 0, 0], ["Sc", "4j", 0, 0.3068, 0.5], ["F", "2c", 0.5, 0, 0.5], ["F", "4i", 0, 0.2968, 0], ["F", "8q", 0.1893, 0.1444, 0.5]], "relaxed_in": "r²SCAN", "starting_structure": "a calculated one from the Materials Project"}, "ground_state": {"method": "r²SCAN", "program": "dft", "energy_above_hull_meV_per_atom": 0, "magnetic_order": "none"}, "notes_on_the_results": {"notes": ["The second strongest line, at 382 cm⁻¹, is 96% as strong as the strongest, so a small error could make them change places.", "The Born charges, as means over directions and each element's atoms, are 1.21 for K, 3.69 for Sc and −1.23 for F. A line's dipole needn't follow from the mean Born charges, since their principal values run from −2.53 to −0.66 for F."]}, "run_times": {"this_property": ["r²SCAN DFPT Γ-point phonons, permittivity and Born charges with their ground state (10 atoms, 72 k-points, further k-points of its own for the field's response): 17 s on 16 vCPUs (AMD EPYC)."]}}